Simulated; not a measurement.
{"formula": "C10H18O4Sn2", "space_group": "P-1", "property": "orbital make-up of the electronic states", "method": {"name": "r²SCAN+rVV10, with Löwdin's projections of the states", "program": "our DFT code", "known_error": "In our tests on 61 crystals, our DFT code and VASP agreed within 0.05 eV on a centre and 1 point on a share nine times in ten, but another choice of orbitals often changes a share by 10 to 60% of itself, and typically moves a centre by 0.1 eV, or by 0.3 for an early metal's d and 0.7 for a metal's p."}, "notes": ["Our DFT code projects the states on free atoms' orbitals, made orthogonal by Löwdin's method, and our own script averages over energy, so counts and shares are approximate.", "A shell's centre is the mean energy of the middle 80% of its filled states, over all its element's atoms, and its marks are the means around their 10% and 90% points. Its count includes its share of the bonds, so a formally empty shell has one too.", "What a shell has below the lowest energy that is counted, as in the 2s bands of N, O and F, is left out, so its count can be short.", "Energies are from the valence-band top, and states are counted down to −12 eV, or −17 for Sn 5s. A shell may have gaps between its marks, so its centre is a mean and needn't be a level. Weight in a distant band can pull a mark far out, and the centre too.", "The shares of the highest filled and the lowest empty state are means over any states that are degenerate with them. Those within 0.3 eV can differ, since a flatter band nearby can outweigh that state.", "The rest of the states lies in shells that aren't named, such as most elements' outer s, or in no orbital, as between the atoms.", "These states are calculated without spin–orbit coupling, which would split Sn 5p.", "The remaining notes are on the crystal's structure and ground state.", "The gap in r²SCAN+rVV10 is typically 20 to 30% too narrow, by our tests."], "caution": "The crystal's structure or ground state is in some doubt; see the notes after the results.", "values": {"filled_shells": {"Sn 5s": {"electrons_per_atom": 1.0, "centre_eV": -6.89, "lower_mark_eV": -12.7, "upper_mark_eV": -4.1}, "Sn 5p": {"electrons_per_atom": 1.3, "centre_eV": -2.82, "lower_mark_eV": -7.7, "upper_mark_eV": -1.5}, "H 1s": {"electrons_per_atom": 0.6, "centre_eV": -4.64, "lower_mark_eV": -6.0, "upper_mark_eV": -3.4}, "C 2p": {"electrons_per_atom": 3.0, "centre_eV": -4.43, "lower_mark_eV": -7.7, "upper_mark_eV": -1.5}, "O 2p": {"electrons_per_atom": 4.7, "centre_eV": -4.45, "lower_mark_eV": -8.3, "upper_mark_eV": -0.8}}, "shares_within_0.3_eV_of_the_valence_band_top_percent": {"O 2p": 66, "C 2p": 28, "Sn 5p": 1, "H 1s": 1, "the rest": 4}, "shares_within_0.3_eV_of_the_conduction_band_bottom_percent": {"C 2p": 66, "O 2p": 28, "Sn 5p": 1, "H 1s": 1, "the rest": 4}, "shares_of_the_highest_filled_state_percent": {"O 2p": 67, "C 2p": 28, "H 1s": 1, "the rest": 4}, "shares_of_the_lowest_empty_state_percent": {"C 2p": 65, "O 2p": 27, "Sn 5p": 2, "H 1s": 1, "the rest": 5}}, "structure": {"cell": {"a": 6.52, "b": 10.048, "c": 10.996, "alpha": 105.17, "beta": 102.02, "gamma": 90.57}, "sites": [["Sn", "2i", 0.0693, 0.2432, 0.2646], ["Sn", "2i", 0.4358, 0.2569, 0.7883], ["H", "2i", 0.0771, -0.0286, 0.156], ["H", "2i", 0.0533, 0.3545, 0.7195], ["H", "2i", 0.1746, 0.0647, 0.0603], ["H", "2i", 0.1841, 0.4968, 0.4266], ["H", "2i", 0.2054, 0.8192, 0.2887], ["H", "2i", 0.2351, 0.4094, 0.6396], ["H", "2i", 0.2523, 0.7526, 0.6163], ["H", "2i", 0.244, 0.4939, 0.8046], ["H", "2i", 0.3273, 0.471, 0.3017], ["H", "2i", 0.339, 0.0476, 0.2058], ["H", "2i", 0.3344, 0.8536, 0.7787], ["H", "2i", 0.3275, 0.6703, 0.7421], ["H", "2i", 0.3881, 0.2756, 0.0309], ["H", "2i", 0.3784, 0.7642, 0.4121], ["H", "2i", 0.4024, 0.3922, 0.4307], ["H", "2i", 0.3632, 0.7866, 0.9887], ["H", "2i", 0.4052, 0.0999, 0.9466], ["H", "2i", 0.418, 0.9326, 0.393], ["C", "2i", 0.0106, 0.5858, 0.9649], ["C", "2i", 0.0737, 0.0779, 0.4753], ["C", "2i", 0.0899, 0.033, 0.593], ["C", "2i", 0.1504, 0.5262, 0.0571], ["C", "2i", 0.1787, 0.0592, 0.1582], ["C", "2i", 0.2138, 0.3953, 0.7313], ["C", "2i", 0.2707, 0.4234, 0.3678], ["C", "2i", 0.2507, 0.7577, 0.7165], ["C", "2i", 0.3673, 0.8251, 0.3424], ["C", "2i", 0.4703, 0.2056, 0.9666], ["O", "2i", 0.0262, 0.6898, 0.924], ["O", "2i", 0.1662, 0.1728, 0.4488], ["O", "2i", 0.196, 0.0721, 0.7065], ["O", "2i", 0.3323, 0.5529, 0.1261]], "relaxed_in": "r²SCAN+rVV10", "starting_structure": "a calculated one from the Materials Cloud three-dimensional crystals database, as copied in the data set Massive Atomic Diversity"}, "ground_state": {"method": "r²SCAN+rVV10", "program": "our DFT code", "energy_above_hull_meV_per_atom": 236, "magnetic_order": "none"}, "notes_on_the_results": {"notes": ["The remaining notes are on the crystal's structure and ground state.", "The crystal's relaxation moved far from the starting structure."]}, "run_times": {"this_property": ["Our DFT code, r²SCAN+rVV10 single point with density of states (68 atoms, 36 k-points, 324-point k-mesh for the density of states): 2.1 min on 16 vCPUs (AMD EPYC)."]}}